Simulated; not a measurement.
{"formula": "BaPb2Sn3Te6", "space_group": "C2/m", "property": "electric field gradients and quadrupole couplings", "method": {"name": "r²SCAN+rVV10", "program": "dft", "known_error": "In our tests on 74 crystals, 83 quadrupole couplings of various elements lay typically 10% from the measured ones, and within 25% four times in five, though small ones can be far off."}, "notes": ["The gradients are for atoms at rest. Vzz is the tensor's principal value of largest size. A coupling is the size of eQVzz/h, for the isotope's tabulated quadrupole moment Q (Stone, IAEA, INDC(NDS)-0833, 2021). A site's number counts its element's sites in the structure's order.", "Spin–orbit coupling is left out, which can move the gradients at and beside Pb, Sn and Te. In our tests it moved some heavy elements' by next to nothing, and Bi's in Bi₂Se₃ by over half.", "We haven't compared a gradient at Pb with measurement, so the known error doesn't cover it.", "The remaining notes are on the crystal's structure and ground state.", "The ground state's two gaps alone don't show whether spin–orbit coupling has inverted the bands.", "Without spin–orbit coupling, the gap in r²SCAN+rVV10 of a compound of Pb, Bi or Po can be far wider than the real one, as it is in PbTe and Bi₂Te₃.", "With spin–orbit coupling a gap in r²SCAN+rVV10 is usually too narrow, unless the bands are inverted, so it needn't be nearer the real one than the gap without."], "structure": {"cell": {"a": 20.043, "b": 4.592, "c": 9.252, "beta": 103.04}, "sites": [["Ba", "2a", 0, 0, 0], ["Pb", "4i", 0.3323, 0, 0.6677], ["Sn", "2c", 0, 0, 0.5], ["Sn", "4i", 0.3331, 0, 0.1733], ["Te", "4i", 0.1653, 0, 0.59], ["Te", "4i", 0.1745, 0, 0.086], ["Te", "4i", 0.5008, 0, 0.2683]], "relaxed_in": "r²SCAN+rVV10", "starting_structure": "a calculated one from the Alexandria database"}, "values": {"sites": {"Ba": {"Vzz_1e21_V_per_m2": -2.16, "asymmetry": 0.69, "Vzz_axis": "along c", "isotope": "137Ba", "quadrupole_coupling_size_MHz": 12.3, "highest_NQR_line_MHz": 6.64}, "Pb": {"Vzz_1e21_V_per_m2": -3.65, "asymmetry": 0.02}, "Sn1": {"Vzz_1e21_V_per_m2": -1.31, "asymmetry": 0.68}, "Sn2": {"Vzz_1e21_V_per_m2": -1.06, "asymmetry": 0.31}, "Te1": {"Vzz_1e21_V_per_m2": -2.57, "asymmetry": 0.48}, "Te2": {"Vzz_1e21_V_per_m2": -11.1, "asymmetry": 0.18}, "Te3": {"Vzz_1e21_V_per_m2": 13.3, "asymmetry": 0.17}}}, "ground_state": {"method": "r²SCAN+rVV10", "program": "dft", "energy_above_hull_meV_per_atom": 37, "magnetic_order": "none"}, "run_times": {"this_property": ["r²SCAN+rVV10 single point with electric field gradients (12 atoms, 96 k-points): 13 s on 16 vCPUs (Intel Xeon)."]}}